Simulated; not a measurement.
{"formula": "Cd2SbP2I", "space_group": "C2/c", "property": "refractive index and optical absorption", "method": {"name": "r²SCAN+rVV10 by independent particles, moved to HSE06's gap, without excitons, local fields, phonons or spin–orbit coupling", "program": "dft", "known_error": "In our tests on 54 crystals with direct gaps over 1.2 eV, it missed the refractive index measured below the gap by 3% on average, while Abbe numbers were about a quarter too high, and absorption near the edge was often only half the measured."}, "notes": ["If p, d or f levels of Sb and I form a band edge, spin–orbit coupling mixes them, which can shrink the spread between polarisations.", "The onsets share the error of HSE06's gap. In our tests on 150 semiconductors to which it gave 1 to 4 eV, HSE06 missed the measured gap by 0.3 eV on average, and was up to about 1 eV too narrow in ionic ones.", "Coordinates of k are in the reciprocal axes of the conventional cell.", "The remaining notes are on the crystal's structure and ground state.", "The gap in r²SCAN+rVV10 is typically 20 to 30% too narrow, by our tests."], "values": {"refractive_index_at_long_wavelengths": 3.01, "electronic_permittivity": 9.09, "refractive_index_at_589_nm": 3.53, "refractive_index_at_589_nm_by_polarisation": {"along b": 3.49, "along a": 3.49, "perpendicular to the ab plane": 3.61}, "birefringence_at_long_wavelengths": 0.038, "birefringence_at_589_nm": 0.123, "abbe_number": null, "onset_of_direct_absorption_at_1_per_μm_eV": 2.35, "onset_above_band_gap_eV": 0.36, "onset_of_direct_absorption_at_10_per_μm_eV": 2.5, "direct_absorption_at_589_nm_per_μm": 0, "efficiency_of_an_ideal_solar_cell_0.5_μm_thick_by_direct_absorption_percent": 12.8}, "structure": {"cell": {"a": 8.691, "b": 9.681, "c": 7.816, "beta": 99.12}, "sites": [["Cd", "8f", 0.2274, 0.1338, 0.2853], ["Sb", "4e", 0, 0.7793, 0.25], ["P", "8f", 0.1102, 0.0432, 0.974], ["I", "4e", 0, 0.3696, 0.25]], "relaxed_in": "r²SCAN+rVV10", "starting_structure": "a calculated one, made by putting other elements into a structure from the Materials Project or the Crystallography Open Database and relaxing it with the learned potential PET-OMat"}, "ground_state": {"method": "r²SCAN+rVV10", "program": "dft", "energy_above_hull_meV_per_atom": 14, "magnetic_order": "none"}, "notes_on_the_results": {"notes": ["Every transition is moved up by 0.42 eV, which makes the least direct gap 2.31 eV, as in HSE06. The band gap in HSE06 is 1.99 eV, and without phonons nothing is absorbed between the two.", "The transition across r²SCAN+rVV10's least direct gap, at a point near k = (0.46, 0, 0.24), is allowed: its Kane energy 2|p|²/m is 1.35 eV, as a mean over polarisations.", "Some polarisation reaches 1 per μm at 2.32 eV, and at 2.41 eV all of them do, a spread of 0.09 eV. The first polarisation lies nearly perpendicular to the ab plane and the last along b, 90° apart.", "Up to 9 eV, the mean ε₂, smoothed by 0.1 eV, has peaks of 13 at 3.5 eV and 13 at 4.3 eV.", "The mean index rises by 0.6818 from 656 to 486 nm, for an Abbe number of 3.7, which doesn't count, since the crystal absorbs at or near those wavelengths.", "Sunlight (AM1.5G) offers 14.9 mA/cm² above the band gap of 1.99 eV, of which a film 500 nm thick on a mirror, with no reflection at its front, absorbs 8.3 by direct transitions. With only the radiative loss of a perfect absorber with that gap, a film's efficiency would be 12.8%. With so indirect a gap a real film also absorbs with a phonon's help, as silicon does, and could be far more efficient."]}, "run_times": {"this_property": ["HSE06 single point with band energies (12 atoms, 45 k-points, bands at 8 k-points): 28 s on 16 vCPUs (Intel Xeon).", "r²SCAN+rVV10 single point with independent-particle optics (12 atoms, 60 k-points, 30-point k-mesh for the optics, 141 bands, k·p interpolation between the k-points): 1.7 min on 4 vCPUs (Intel Xeon).", "r²SCAN+rVV10 single point with independent-particle optics (12 atoms, 60 k-points, 1 k-point for the optics, 22 empty bands): 40 s on 4 vCPUs (Intel Xeon).", "Together these used 17 vCPU-minutes."]}}